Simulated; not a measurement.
{"formula": "ZrMnZn17", "space_group": "R3m", "property": "relaxed structure and formation energy", "method": {"name": "r²SCAN", "program": "dft", "known_error": "On magnetic metals in our tests, it missed measured formation enthalpies by 0.08 eV per atom and volumes by 2% on average. Its competing phases and elements may have used any of our builds. Put on one zero, their energies agreed within 0.13 meV per atom in nine of ten, but about one magnetic run in fifty ended in another state."}, "notes": ["A learned potential took the relaxation's first steps, and DFT finished it. No distortion of lower symmetry was looked for, except any that an order of spins or orbitals brings, so the crystal may be unstable against one.", "The hull is built from a list of measured and predicted phases of these elements, in the same method. Most of those were relaxed by a learned potential and then loosely by DFT, which in a few left the potential's cell as it was.", "In our tests the cohesive energies of 22 transition metals missed by 0.4 eV per atom on average, and a compound carries its elements' errors in proportion.", "The states at the Fermi level are averaged over about 0.1 eV.", "A label such as Zn1 counts that element's sites, in the structure's order.", "The formation energy is relative to ω-Zr (lower in r²SCAN than its usual form), antiferromagnetic δ-Mn (lower in r²SCAN than its usual form) and hcp Zn.", "Our list of phases has no other structure of this formula, so none was compared.", "r²SCAN can give a metal moments that are too large, or that the real one lacks, and can choose the wrong order."], "values": {"formation_energy_eV_per_atom": -0.088, "energy_above_hull_meV_per_atom": 37, "cohesive_energy_eV_per_atom": 1.87, "band_gap_eV": 0.0, "states_at_fermi_level_per_eV_per_atom": 0.23, "unenhanced_sommerfeld_coefficient_mJ_per_K2_per_mol_of_atoms": 0.54, "density_g_per_cm3": 7.42, "volume_Å3_per_atom": 14.81, "magnetic_order": "ferromagnetic", "kind_of_order_is_decided_in_this_method": true, "net_moment_μB_per_formula_unit": 4.2, "dimensions_of_bonding": 3, "is_polar": true, "nearest_neighbours_Å": {"Zn–Zn": 2.45, "Mn–Zn": 2.8, "Zr–Zn": 3.03}, "neighbours": {"Zr": "19 Zn at 3.03 to 3.34 Å and 1 Mn at 3.60 Å", "Mn": "12 Zn (3 at 2.80, 3 at 2.91 and 6 at 3.02 Å) and 1 Zr at 3.60 Å", "Zn1": "13 Zn at 2.61 to 3.00 Å", "Zn2": "13 Zn at 2.61 to 3.00 Å and 1 Zr at 3.03 Å", "Zn3": "9 Zn at 2.45 to 2.79 Å, 1 Mn at 2.91 Å and 1 Zr at 3.13 Å", "Zn4": "10 Zn at 2.51 to 2.66 Å and 1 Zr at 3.26 Å", "Zn5": "9 Zn at 2.45 to 2.72 Å, 1 Mn at 2.80 Å and 2 Zr at 3.28 and 3.34 Å [icosahedron]", "Zn6": "10 Zn at 2.54 to 3.00 Å, 1 Mn at 3.02 Å and 1 Zr at 3.04 Å"}, "lowest_mixture_of_other_formulas": [{"formula": "ZrZn12", "space_group": "I4/mmm", "share_of_atoms": 0.684, "formation_energy_eV_per_atom": -0.151, "structure_is_from": "Alexandria"}, {"formula": "MnZn3", "space_group": "Pm-3m", "share_of_atoms": 0.21, "formation_energy_eV_per_atom": -0.101, "structure_is_from": "the Materials Project"}, {"formula": "Zn", "share_of_atoms": 0.105}], "energy_above_that_mixture_meV_per_atom": 37}, "structure": {"cell": {"a": 8.669, "c": 12.973}, "sites": [["Zr", "3a", 0, 0, -0.0004], ["Mn", "3a", 0, 0, 0.2771], ["Zn", "3a", 0, 0, 0.565], ["Zn", "3a", 0, 0, 0.766], ["Zn", "9b", 0.1608, 0.8392, 0.1525], ["Zn", "9b", 0.1686, 0.8314, 0.5026], ["Zn", "9b", 0.1696, 0.8304, 0.8406], ["Zn", "18c", 0.0255, 0.351, 0.3317]], "relaxed_in": "r²SCAN", "before_relaxation": {"source": "a calculated one from the Alexandria database", "space_group": "R3m", "cell": {"a": 8.779, "c": 13.2}, "sites": [["Zr", "3a", 0, 0, 0], ["Mn", "3a", 0, 0, 0.2711], ["Zn", "3a", 0, 0, 0.5652], ["Zn", "3a", 0, 0, 0.7651], ["Zn", "9b", 0.1609, 0.8391, 0.1536], ["Zn", "9b", 0.1693, 0.8307, 0.5042], ["Zn", "9b", 0.1704, 0.8296, 0.8375], ["Zn", "18c", 0.021, 0.3425, 0.3315]]}}, "run_times": {"relaxation_and_ground_state": ["The learned potential PET-OMat, first guess at the structure, which DFT may not use (19 atoms): 9 s on 4 vCPUs (AMD EPYC).", "r²SCAN single point (19 atoms, 50 k-points, spin-polarised): 46 s on 4 vCPUs (Intel Xeon).", "r²SCAN single point, 12 runs (spin-polarised): from 11 s (19 atoms, 175 k-points, light settings) to 9.9 min (76 atoms, 128 k-points) on 16 vCPUs, summing to 21 min.", "r²SCAN relaxation, 2 runs (spin-polarised): 23 s (19 atoms, 175 k-points, 6 steps) and 5.9 min (38 atoms, 192 k-points, 4 steps) on 16 vCPUs.", "r²SCAN single point with band energies (19 atoms, 8×8×8 k-mesh, bands at 98 k-points, spin-polarised): 45 s on 16 vCPUs (AMD EPYC).", "Together these used 7.6 vCPU-hours."]}}